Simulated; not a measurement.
{"material": "amorphous Si₉₅Zn₅ oxide", "nominal_atomic_percent": {"O": 66.1, "Si": 32.2, "Zn": 1.69}, "how_its_cells_were_made": "The learned potential PET-MAD-S 1.6 cooled 6 melts of about 100 atoms (starting temperature 4400 to 4500 K) at 98 to 99 K/ps, with its pressure corrected to DFT's, to 45% of their starting temperature, and then to 300 K in a few ps. VASP, in r²SCAN+rVV10 without spin, then relaxed each glass's atoms and volume at 0 K. Springs kept the hot anions from pairing. So fast a quench leaves more disorder than a real glass has, and the composition may really crystallise or unmix.", "cell": "Number 6 of 6. One cell's values scatter about the glass's.", "atoms_in_the_cell": {"O": 67, "Si": 33, "Zn": 1}, "structure": {"method": "A learned potential's quench, last relaxed in r²SCAN+rVV10 by our DFT code.", "cubic_cell_side_angstrom": 11.567, "positions_angstrom": {"O": [[1.63, 8.79, 8.03], [0.58, 3.15, 5.97], [8.33, 5.68, 4.97], [7.55, 2.99, 5.75], [7.82, 1.99, 8.1], [7.59, 5.88, 10.07], [3.36, 5.59, 11.02], [1.82, 10.71, 3.51], [9.34, 7.79, 10.66], [0.03, 9.72, 9.87], [7.54, 6.43, 2.6], [5.91, 7.06, 4.54], [8.33, 10.59, 3.51], [7.61, 3.04, 0.9], [4.61, 8.3, 6.46], [8.6, 0.69, 1.16], [6.31, 10.29, 0.73], [10.83, 5.46, 5.78], [2.29, 8.56, 10.58], [3.51, 11.48, 8.52], [3.26, 3.33, 10.35], [5.51, 1.3, 1.0], [6.18, 0.01, 8.89], [11.55, 8.43, 0.48], [0.79, 4.45, 10.67], [11.2, 0.99, 3.74], [9.18, 5.7, 0.63], [10.89, 0.75, 11.31], [4.16, 9.19, 4.02], [0.91, 11.31, 8.03], [3.99, 10.88, 1.95], [1.44, 0.73, 5.56], [6.5, 2.15, 10.29], [9.44, 10.14, 0.21], [0.37, 4.6, 8.05], [3.18, 2.61, 5.47], [9.75, 3.46, 7.16], [8.54, 0.44, 10.09], [3.96, 0.19, 4.46], [5.33, 4.8, 9.25], [9.19, 8.7, 5.22], [1.32, 10.67, 0.39], [4.99, 9.31, 8.9], [4.39, 11.13, 10.87], [3.27, 2.22, 2.89], [9.3, 8.08, 1.72], [6.54, 9.53, 5.19], [2.28, 4.03, 1.23], [5.5, 2.14, 4.37], [5.35, 3.93, 0.21], [6.16, 7.0, 8.14], [10.11, 5.93, 3.11], [10.16, 5.48, 9.73], [3.57, 7.16, 8.62], [0.82, 3.21, 3.16], [8.84, 10.89, 6.06], [6.37, 4.47, 3.87], [10.07, 2.62, 1.98], [10.67, 9.42, 7.45], [7.82, 2.18, 3.31], [1.39, 1.57, 1.17], [0.98, 6.69, 9.4], [1.68, 1.02, 10.18], [7.46, 4.65, 7.76], [2.1, 2.02, 7.79], [11.36, 10.3, 5.1], [10.03, 3.57, 4.31]], "Si": [[6.21, 2.56, 0.25], [10.93, 2.57, 3.37], [3.47, 10.59, 3.46], [9.05, 6.19, 10.66], [4.79, 10.87, 9.32], [2.17, 7.75, 9.16], [6.84, 2.98, 4.33], [5.29, 8.52, 5.01], [0.67, 11.46, 4.42], [11.14, 4.16, 6.73], [1.82, 2.15, 6.21], [2.09, 0.67, 8.66], [10.11, 9.82, 6.0], [7.27, 1.12, 9.32], [0.41, 9.81, 8.3], [4.46, 4.45, 10.53], [0.16, 5.32, 9.46], [8.53, 2.16, 1.88], [0.98, 9.33, 11.15], [9.05, 6.51, 2.04], [8.08, 9.94, 4.92], [3.96, 1.8, 4.3], [6.99, 5.96, 4.05], [9.83, 5.19, 4.53], [6.66, 5.6, 8.78], [4.86, 7.97, 8.02], [0.93, 0.62, 11.54], [1.97, 2.74, 2.12], [2.29, 4.34, 11.23], [9.94, 8.62, 0.34], [8.14, 3.28, 7.21], [5.06, 11.27, 0.78], [9.41, 0.14, 11.4]], "Zn": [[7.64, 10.37, 1.91]]}}, "density": {"method": "The volume that VASP's r²SCAN+rVV10 gave after the learned potential's quench.", "known_error": "It was 4% from the measured density (root mean square) in 45 oxide glasses and dense films.", "g_per_cm3": 2.21}, "thermal_conductivity": {"method": "Calculated by the harmonic theory of Allen and Feldman, in r²SCAN+rVV10 without spin, by our plane-wave PAW DFT code. That relaxed the cell's atoms again at its volume, to 0.003 eV/Å, and found its force constants by perturbation theory, at 500 eV and Γ. They were interpolated to 4×4×4 wavevectors, with the long-ranged forces of the Born charges. A mode's diffusivity sums its couplings to the others by the heat flux, and we gave that sum's delta function a Gaussian's standard deviation of 1.5 meV, which is four spacings of the lower half of the modes. The modes have Bose–Einstein statistics, and the structure is frozen at every temperature. Anharmonicity, the long free paths of sound waves, any electrons' heat and a film's interfaces are left out.", "known_error": "It usually reads low, and it failed its check on films. For about 55 bulk oxide glasses at room temperature, it gave a median 0.8 of the measured value, and 0.65 to 1.1 for eight in ten. About a quarter of those were measured as diffusivities, which we multiplied by our own heat capacities. For 19 oxide and nitride films the median was 0.8 too, but that range was 0.5 to 1.6, and it predicted the changes between one laboratory's films no better than assuming none. In–Zn and In–Ga–Zn oxides read 0.45 to 0.75, and no oxide of Hf or Zr could be checked. Other temperatures are nearly unchecked, and the cold values can be much lower still, as Si₃N₄'s was at 100 K.", "at_300_k_w_per_m_k": 0.96, "along_x_y_and_z_at_300_k_w_per_m_k": [1.11, 0.789, 0.981], "by_temperature_w_per_m_k": {"100 K": 0.487, "150 K": 0.674, "200 K": 0.802, "250 K": 0.893, "300 K": 0.96, "400 K": 1.05, "500 K": 1.11, "600 K": 1.14}}, "dielectric_response": {"method": "Perturbation theory in r²SCAN+rVV10 by our DFT code, on a shifted 2×2×2 mesh, with the ions' part from the harmonic modes at Γ. One soft mode can dominate that part in a cell.", "known_error": "These weren't themselves checked against measurements. In 356 oxide cells both constants were a median 2% above those of a method in VASP, whose static constant erred by about 25% against measured oxides. That one was 1.6 to 1.8 times too high for five of nine films with much La or Zr, and only 0.4 to 0.6 of the four highest measured constants, those of Nb₂O₅, SrTa₂O₆, LaLuO₃ and a bismuth borate.", "electronic_dielectric_constant": 2.13, "static_dielectric_constant": 3.92, "mean_born_charges_e": {"O": -1.6, "Si": 3.19, "Zn": 1.75}}, "run_times": ["r²SCAN+rVV10 relaxation, perturbation theory with a field and Allen–Feldman sums in our DFT code (101 atoms): 461 s on 16 vCPUs (AMD EPYC)."]}